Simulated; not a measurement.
{"material": "amorphous Si₀.₉Mg₀.₁O₁.₁₆N₀.₅ on GaN", "family": "amorphous insulators on GaN and silicon carbide", "design": {"channel": "GaN", "host": "Si", "guest": "Mg", "share": 0.1, "nitrogen": 0.3}, "what": "one cell of amorphous Si₀.₉Mg₀.₁O₁.₁₆N₀.₅", "formula": "Mg5N24O55Si43", "method": "Quenched from the melt with the learned potential PET-MAD, which also gave the vibrations, and relaxed with its cell in r²SCAN (our DFT code). The gap with vibrations is from one snapshot, so its difference from the gap at rest is noisy. A gap is at Γ. It passes over one filled level for every 20 anions, and up to as many empty ones that are spread over fewer than ten atoms. The optical permittivity is from r²SCAN in VASP.", "check_against_measurements": {"summary": "Barriers for holes were compared with 18 photoemission values from three groups, mostly of simple oxides on GaN. A change of insulator within one group's values was 0.63 eV off, against 1.03 eV for predicting no change, but among the metal oxides alone it was hardly better than predicting no change. Barriers for electrons failed the same check (1.6 eV off, no better than no change), and oxynitrides, the interface's own dipole and the other properties are unchecked.", "properties": {"barrier for holes": {"bar": "missed, with an error in a change of 0.63 eV, where 0.5 was allowed and predicting no change gives 1.03", "least_change_taken_as_resolved": "0.65 eV"}}, "failed": {"barrier for electrons": "an error in a change of 1.63 eV, against a bar of 0.50 and 1.60 for predicting no change"}}, "known_limit": "Against 12 measured cases on GaN and SiC, ten of this method's conduction edges were within about 0.8 eV, as often high as low. MgO's was about 3 eV too low, and that of an oxide of Al and Ti 1.5 eV too high. So a change in the barrier for electrons between insulators was no better than predicting none.", "caveats": ["By our own rule, a cell is partly crystallised if its cations' strongest Bragg peak is over half a perfect crystal's. Glassy ones have 0.15 to 0.4 of it, and some lie between.", "The hybrid's gaps of these glasses can miss those of real films by about 2 eV either way. Silica's is 9.9 eV against a measured 8.9 (Afanas'ev and Stesmans, 2000), and MgO's barriers on GaN are 2.3 eV for holes and 0.1 for electrons, against a measured 1.2 and 2.8 (Supardan and colleagues, 2019)."], "quench_ps": 14.1, "partly_crystallised": false, "density_g_cm3": 2.476, "optical_permittivity_zz": 2.538, "gap_ev": {"r2scan": 4.175, "hse06": 5.121, "dielectric_dependent_pbe0": 7.191, "dielectric_dependent_pbe0_with_vibrations": 6.898}, "cations": {"Mg": {"anions_around": 4.4, "median_bond_angstrom": 2.036}, "Si": {"anions_around": 4.0, "median_bond_angstrom": 1.655}}, "largest_force_left_ev_angstrom": 0.03, "structure_from_learned_potential": {"lattice_angstrom": [[11.922, 0.0, 0.0], [0.0, 11.922, 0.0], [0.0, 0.0, 11.922]], "sites_fractional": [["Si", 0.3438, 0.0461, 0.1771], ["O", 0.798, 0.2318, 0.4747], ["Si", 0.8695, 0.4998, 0.8604], ["O", 0.9081, 0.1086, 0.8581], ["O", 0.4025, 0.2194, 0.4605], ["O", 0.666, 0.5441, 0.1583], ["Mg", 0.2753, 0.0964, 0.6332], ["O", 0.0652, 0.6282, 0.6031], ["N", 0.1947, 0.2045, 0.3528], ["O", 0.9688, 0.9421, 0.7477], ["Si", 0.2107, 0.4773, 0.3583], ["Si", 0.0592, 0.8588, 0.3537], ["O", 0.6507, 0.2397, 0.8924], ["N", 0.5997, 0.824, 0.845], ["Si", 0.2615, 0.5787, 0.1276], ["Si", 0.5161, 0.23, 0.2061], ["Si", 0.8442, 0.736, 0.829], ["O", 0.3847, 0.1808, 0.2066], ["O", 0.6374, 0.5533, 0.6234], ["O", 0.0887, 0.4026, 0.3233], ["Si", 0.4292, 0.4955, 0.2192], ["Si", 0.9648, 0.0637, 0.2285], ["N", 0.5786, 0.1635, 0.0968], ["Si", 0.6822, 0.6804, 0.1751], ["N", 0.0572, 0.0038, 0.3292], ["N", 0.3443, 0.4585, 0.8829], ["O", 0.9906, 0.7084, 0.0444], ["O", 0.7813, 0.7824, 0.7183], ["Si", 0.042, 0.611, 0.7359], ["N", 0.3826, 0.7744, 0.3585], ["N", 0.1472, 0.2951, 0.129], ["Si", 0.6884, 0.318, 0.7878], ["N", 0.6051, 0.7443, 0.2718], ["O", 0.286, 0.0305, 0.791], ["O", 0.7953, 0.614, 0.8622], ["Si", 0.4169, 0.0971, 0.7959], ["O", 0.9606, 0.5505, 0.4181], ["N", 0.4518, 0.9763, 0.132], ["N", 0.9412, 0.4881, 0.982], ["O", 0.5428, 0.6936, 0.4879], ["O", 0.578, 0.3827, 0.7421], ["Si", 0.8638, 0.0291, 0.7539], ["Si", 0.7465, 0.1649, 0.5763], ["O", 0.5716, 0.3505, 0.5165], ["O", 0.9663, 0.26, 0.0039], ["Si", 0.2519, 0.7195, 0.332], ["Si", 0.4755, 0.76, 0.8211], ["Si", 0.9665, 0.4838, 0.2995], ["N", 0.4896, 0.0516, 0.9004], ["Mg", 0.5746, 0.8815, 0.1856], ["Mg", 0.8301, 0.2208, 0.3251], ["Si", 0.9166, 0.1298, 0.9906], ["O", 0.7343, 0.2456, 0.6868], ["O", 0.5764, 0.2195, 0.3276], ["O", 0.9904, 0.2019, 0.259], ["O", 0.4699, 0.6488, 0.8971], ["O", 0.362, 0.8296, 0.854], ["O", 0.8367, 0.0652, 0.26], ["Si", 0.2722, 0.264, 0.4681], ["O", 0.1489, 0.3603, 0.9032], ["O", 0.7123, 0.3435, 0.0806], ["Si", 0.3293, 0.9062, 0.4115], ["Si", 0.0561, 0.8572, 0.8061], ["O", 0.4719, 0.5686, 0.3225], ["O", 0.4704, 0.7173, 0.6926], ["O", 0.4444, 0.9576, 0.4685], ["Si", 0.6759, 0.8363, 0.9642], ["Si", 0.5327, 0.0015, 0.5707], ["N", 0.5064, 0.3777, 0.183], ["Si", 0.5064, 0.6999, 0.3595], ["Si", 0.5297, 0.0374, 0.0281], ["N", 0.9962, 0.0455, 0.0821], ["O", 0.7932, 0.1471, 0.0411], ["O", 0.9504, 0.5119, 0.7505], ["O", 0.809, 0.8189, 0.9349], ["Si", 0.1817, 0.063, 0.374], ["O", 0.7858, 0.3955, 0.8417], ["Si", 0.253, 0.9044, 0.8296], ["O", 0.6426, 0.7412, 0.058], ["Si", 0.203, 0.4875, 0.896], ["Si", 0.9475, 0.7101, 0.1743], ["N", 0.1362, 0.9161, 0.9209], ["Si", 0.6818, 0.2186, 0.0203], ["Si", 0.6783, 0.8759, 0.7299], ["O", 0.8777, 0.3914, 0.2591], ["O", 0.2281, 0.0344, 0.1063], ["Si", 0.6116, 0.4368, 0.0978], ["O", 0.8406, 0.076, 0.6284], ["Si", 0.4435, 0.5344, 0.9571], ["Mg", 0.3102, 0.3149, 0.1372], ["O", 0.1379, 0.1469, 0.946], ["Si", 0.5584, 0.4385, 0.6194], ["N", 0.6144, 0.9028, 0.6146], ["Si", 0.1074, 0.2708, 0.2593], ["O", 0.3664, 0.2714, 0.9999], ["O", 0.6443, 0.9495, 0.0393], ["N", 0.9892, 0.7288, 0.8051], ["O", 0.2994, 0.0067, 0.3035], ["Si", 0.1265, 0.0266, 0.014], ["O", 0.2359, 0.692, 0.1971], ["O", 0.2097, 0.2278, 0.5769], ["Si", 0.5232, 0.631, 0.6037], ["O", 0.7446, 0.9809, 0.795], ["O", 0.8146, 0.7063, 0.1932], ["O", 0.4393, 0.0511, 0.6634], ["N", 0.6085, 0.1231, 0.5331], ["Si", 0.3629, 0.313, 0.8758], ["N", 0.1776, 0.6095, 0.3986], ["O", 0.0039, 0.8156, 0.236], ["N", 0.2844, 0.4724, 0.2341], ["Mg", 0.8786, 0.3777, 0.0905], ["O", 0.1734, 0.8443, 0.7335], ["O", 0.0016, 0.7686, 0.4428], ["Si", 0.0266, 0.5741, 0.0492], ["O", 0.4442, 0.5149, 0.603], ["O", 0.2378, 0.0117, 0.4889], ["O", 0.2729, 0.3992, 0.4465], ["N", 0.1695, 0.5543, 0.0222], ["Si", 0.1062, 0.2699, 0.9971], ["O", 0.5594, 0.4626, 0.9756], ["N", 0.38, 0.2317, 0.7701], ["Si", 0.5401, 0.2281, 0.4632], ["Si", 0.0503, 0.6431, 0.4704], ["N", 0.0023, 0.575, 0.1964], ["O", 0.1569, 0.5642, 0.7948], ["N", 0.4004, 0.5637, 0.0922], ["N", 0.1952, 0.8374, 0.3819]]}, "structure_after_r2scan": {"lattice_angstrom": [[11.99, -0.007, -0.225], [-0.007, 12.044, -0.316], [-0.225, -0.316, 11.832]], "sites_fractional": [["Si", 0.3469, 0.0496, 0.1763], ["O", 0.8026, 0.2187, 0.4746], ["Si", 0.8643, 0.5002, 0.8563], ["O", 0.9058, 0.1064, 0.8559], ["O", 0.4075, 0.2247, 0.4617], ["O", 0.6636, 0.5484, 0.157], ["Mg", 0.2784, 0.12, 0.6378], ["O", 0.0616, 0.6279, 0.6057], ["N", 0.2, 0.2085, 0.3484], ["O", 0.9607, 0.9335, 0.7453], ["Si", 0.2164, 0.4825, 0.3599], ["Si", 0.0656, 0.8637, 0.357], ["O", 0.6498, 0.2356, 0.8869], ["N", 0.5952, 0.8202, 0.8491], ["Si", 0.2623, 0.5779, 0.1304], ["Si", 0.5187, 0.2346, 0.2042], ["Si", 0.8387, 0.7344, 0.8315], ["O", 0.3879, 0.1845, 0.2051], ["O", 0.6404, 0.549, 0.6357], ["O", 0.0934, 0.4075, 0.324], ["Si", 0.4312, 0.4974, 0.2198], ["Si", 0.9702, 0.0623, 0.2251], ["N", 0.581, 0.1667, 0.0949], ["Si", 0.6816, 0.6833, 0.1801], ["N", 0.0643, 0.0056, 0.3263], ["N", 0.3364, 0.4564, 0.8796], ["O", 0.9869, 0.7045, 0.0469], ["O", 0.77, 0.7762, 0.7215], ["Si", 0.0318, 0.6067, 0.7351], ["N", 0.3877, 0.7761, 0.3679], ["N", 0.144, 0.2966, 0.129], ["Si", 0.6854, 0.3134, 0.7862], ["N", 0.6057, 0.7482, 0.2779], ["O", 0.2865, 0.0186, 0.7785], ["O", 0.793, 0.6146, 0.8649], ["Si", 0.4131, 0.0902, 0.7991], ["O", 0.9645, 0.5595, 0.414], ["N", 0.4552, 0.9797, 0.1339], ["N", 0.9426, 0.485, 0.9752], ["O", 0.5549, 0.6879, 0.4939], ["O", 0.5735, 0.3726, 0.7367], ["Si", 0.858, 0.0212, 0.7532], ["Si", 0.7489, 0.1593, 0.5747], ["O", 0.5851, 0.3478, 0.5132], ["O", 0.9642, 0.2601, 0.0011], ["Si", 0.2568, 0.721, 0.3399], ["Si", 0.4709, 0.7545, 0.8235], ["Si", 0.9714, 0.4867, 0.2959], ["N", 0.4877, 0.0462, 0.9029], ["Mg", 0.573, 0.8794, 0.187], ["Mg", 0.8347, 0.2142, 0.3242], ["Si", 0.9149, 0.1304, 0.99], ["O", 0.7418, 0.2445, 0.6867], ["O", 0.5778, 0.2175, 0.3269], ["O", 0.993, 0.2017, 0.2608], ["O", 0.4627, 0.6486, 0.9016], ["O", 0.3565, 0.8241, 0.8482], ["O", 0.8436, 0.0603, 0.2541], ["Si", 0.2792, 0.2727, 0.466], ["O", 0.1469, 0.3545, 0.9018], ["O", 0.7095, 0.3467, 0.0774], ["Si", 0.3335, 0.9126, 0.4097], ["Si", 0.0511, 0.8521, 0.8011], ["O", 0.477, 0.5734, 0.3244], ["O", 0.4689, 0.7078, 0.6931], ["O", 0.449, 0.9676, 0.463], ["Si", 0.6749, 0.8352, 0.97], ["Si", 0.5341, 0.0055, 0.5736], ["N", 0.5109, 0.3805, 0.1853], ["Si", 0.5121, 0.7039, 0.3659], ["Si", 0.5316, 0.0359, 0.0317], ["N", 0.9988, 0.0484, 0.0772], ["O", 0.7935, 0.1521, 0.0402], ["O", 0.9368, 0.5115, 0.7424], ["O", 0.8062, 0.8186, 0.9411], ["Si", 0.1886, 0.0694, 0.3712], ["O", 0.7769, 0.3984, 0.8446], ["Si", 0.2488, 0.899, 0.8199], ["O", 0.6422, 0.7463, 0.0647], ["Si", 0.196, 0.4827, 0.8951], ["Si", 0.9457, 0.7073, 0.1769], ["N", 0.137, 0.9174, 0.9134], ["Si", 0.6798, 0.2189, 0.0172], ["Si", 0.6703, 0.872, 0.7346], ["O", 0.8836, 0.3924, 0.2532], ["O", 0.2308, 0.041, 0.1022], ["Si", 0.6086, 0.4377, 0.0971], ["O", 0.8331, 0.0654, 0.6285], ["Si", 0.4376, 0.5346, 0.9568], ["Mg", 0.3064, 0.3136, 0.1427], ["O", 0.1347, 0.1459, 0.9415], ["Si", 0.5633, 0.4348, 0.6185], ["N", 0.6059, 0.9027, 0.6193], ["Si", 0.1076, 0.2725, 0.2583], ["O", 0.3673, 0.2813, 0.0048], ["O", 0.6453, 0.9504, 0.0453], ["N", 0.982, 0.7266, 0.8054], ["O", 0.3024, 0.0088, 0.2997], ["Si", 0.1267, 0.0296, 0.0087], ["O", 0.236, 0.6905, 0.2034], ["O", 0.2159, 0.2459, 0.5736], ["Si", 0.5285, 0.6245, 0.6041], ["O", 0.743, 0.9763, 0.7999], ["O", 0.8146, 0.705, 0.1978], ["O", 0.4433, 0.0592, 0.6639], ["N", 0.61, 0.1213, 0.5321], ["Si", 0.3527, 0.3121, 0.879], ["N", 0.1832, 0.6147, 0.4052], ["O", 0.0026, 0.8142, 0.2414], ["N", 0.2872, 0.4759, 0.2355], ["Mg", 0.8761, 0.3818, 0.0825], ["O", 0.1635, 0.8338, 0.7257], ["O", 0.0161, 0.777, 0.4493], ["Si", 0.0265, 0.5729, 0.0482], ["O", 0.4508, 0.5088, 0.5919], ["O", 0.2447, 0.025, 0.4881], ["O", 0.2823, 0.4048, 0.4431], ["N", 0.1677, 0.5525, 0.0231], ["Si", 0.1026, 0.2691, 0.9943], ["O", 0.5517, 0.4608, 0.9745], ["N", 0.3631, 0.22, 0.7772], ["Si", 0.5446, 0.2252, 0.4621], ["Si", 0.0557, 0.65, 0.4732], ["N", 0.0028, 0.5749, 0.1951], ["O", 0.1435, 0.5554, 0.7962], ["N", 0.3988, 0.5628, 0.0943], ["N", 0.2024, 0.8431, 0.3824]]}, "run_times": ["r²SCAN and HSE06 on the channel's crystal in our DFT code (4 atoms): 11 s on 16 vCPUs (Intel Xeon).", "melt, quench and vibrations of the glass with PET-MAD, 6 runs (127 atoms): 2,541 to 2,855 s each on 4 vCPUs (AMD EPYC).", "r²SCAN relaxation of the glass in our DFT code, 6 runs (127 atoms): 111 to 355 s each on 16 vCPUs (AMD EPYC, Intel Xeon).", "levels of the glass in our DFT code, once with HSE06 and twice with dielectric-dependent PBE0, 6 runs (127 atoms): 191 to 591 s each on 16 vCPUs (AMD EPYC, Intel Xeon).", "melt and quench of the insulator on the channel with PET-MAD, 10 runs (306 atoms): 880 to 1,679 s each on 16 vCPUs (AMD EPYC, Intel Xeon).", "r²SCAN relaxation of the stack in our DFT code, 10 runs (396 atoms): 346 to 1,397 s each on 16 vCPUs (AMD EPYC, Intel Xeon)."]}